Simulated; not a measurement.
{"series": "Al(CH3CH(CH2)CH3)Br2* (CH3CH(CH2)CH3 is isobutyl, C4H9), on the clean faces of conductors", "what_changes": "the face", "about": "These values are gathered from the members' own records, and the series may have further members that aren't given here. A pair of members is compared in the methods that have both. The methods disagree on it if two put it in opposite orders, each by more than any stated margin, and it's otherwise too close to tell if one is within that margin. Signs are counted likewise. A percentage is null where the mean size is within the margin. Agreement between methods doesn't show that they're right.", "quantities": [{"quantity": "the energy of Al(CH3CH(CH2)CH3)Br2(g) → Al(CH3CH(CH2)CH3)Br2*, in eV", "methods_and_checks": ["Plane-wave PAW DFT. rev-vdW-DF2 made the structures and vibrations, from starts that learned potentials proposed, and r²SCAN+rVV10, optB88-vdW and RPBE are single points on those structures. optB88-vdW is close kin to rev-vdW-DF2, so their agreement shows little, and RPBE has no dispersion, so it binds large fragments too weakly. A star marks what is adsorbed. Each fragment is alone in its cell on a clean face, where a film that grows is crowded and rough. Energies are electronic, with no zero-point energy unless they say so. Against 9 binding energies of H, O and small molecules on Ru, Rh and Ir, derived from measurements, the mean absolute error was 0.33 eV (29% of the mean size) in rev-vdW-DF2, 0.49 (43%) in r²SCAN+rVV10, 0.33 (29%) in optB88-vdW and 0.29 (25%) in RPBE. In rev-vdW-DF2, all of them were too strong. RPBE's error is mostly that of NH₃ and two alkanes, which it binds too weakly or not at all. In rev-vdW-DF2, 7 differences between them of over 0.2 eV (0.61 on average) were 25% off, and 100% had the right sign. So rev-vdW-DF2 missed our pass mark (0.2 eV and 25%, with differences under 50% off and 85% right in sign). Trends between faces are barely tested. No measured case had a halogen, a precursor or a large ligand, or was on Mo or a compound. In all 26 whole reactions that were checked against tabulated enthalpies (of metal halides, carbonyls and RuO₄), all four methods put the way from the gaseous precursor to the film too far uphill, by a mean 1.6 to 1.9 eV a molecule (47% to 57% of the mean size). Their spread doesn't show this error, and how it's shared among the steps is unknown."], "members": [{"member": "Al₃Sc(111)", "rev-vdW-DF2": -2.12, "r²SCAN+rVV10": -2.15, "optB88-vdW": -2.19, "RPBE": -0.75}, {"member": "Al₃Ta(110)", "rev-vdW-DF2": -2.23, "r²SCAN+rVV10": -2.34, "optB88-vdW": -2.25, "RPBE": -0.98}, {"member": "Al₃Ti(110)", "rev-vdW-DF2": -2.01, "r²SCAN+rVV10": -2.07, "optB88-vdW": -2.03, "RPBE": -0.8}, {"member": "D0₂₃-ZrAl₃(110)", "rev-vdW-DF2": -2.19, "r²SCAN+rVV10": -2.26, "optB88-vdW": -2.2, "RPBE": -0.98}, {"member": "γ-TiAl(110)", "rev-vdW-DF2": -1.96, "r²SCAN+rVV10": -2.06, "optB88-vdW": -1.99, "RPBE": -0.81}], "agreement": {"margin": 0.05, "all methods but RPBE": {"on_each_member's_sign": {"agree": 5, "disagree": 0}, "on_each_pair's_order": {"agree": 7, "disagree": 0, "too_close_to_tell": 3}}, "all methods": {"on_each_member's_sign": {"agree": 5, "disagree": 0}, "on_each_pair's_order": {"agree": 5, "disagree": 1, "too_close_to_tell": 4}}, "r²SCAN+rVV10 against rev-vdW-DF2": {"on_each_member's_sign": {"agree": 5, "disagree": 0}, "on_each_pair's_order": {"agree": 8, "disagree": 0, "too_close_to_tell": 2}, "mean_difference": -0.074, "mean_absolute_difference_as_percent_of_the_mean_size": 3.5, "mean_absolute_difference_in_changes_between_members_as_percent_of_their_mean_size": 27.8}, "optB88-vdW against rev-vdW-DF2": {"on_each_member's_sign": {"agree": 5, "disagree": 0}, "on_each_pair's_order": {"agree": 7, "disagree": 0, "too_close_to_tell": 3}, "mean_difference": -0.03, "mean_absolute_difference_as_percent_of_the_mean_size": 1.4, "mean_absolute_difference_in_changes_between_members_as_percent_of_their_mean_size": 18.1}, "RPBE against rev-vdW-DF2": {"on_each_member's_sign": {"agree": 5, "disagree": 0}, "on_each_pair's_order": {"agree": 6, "disagree": 1, "too_close_to_tell": 3}, "mean_difference": 1.24, "mean_absolute_difference_as_percent_of_the_mean_size": 58.9, "mean_absolute_difference_in_changes_between_members_as_percent_of_their_mean_size": 66.7}}}]}